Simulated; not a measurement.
{"formula": "SrBi2Te4", "space_group": "R-3m", "property": "relaxed structure and formation energy", "method": {"name": "r²SCAN+rVV10", "program": "dft", "known_error": "On layered crystals in our tests, it missed measured formation enthalpies by 0.08 eV per atom and volumes by 1.9% on average. Its competing phases and elements may have used any of our builds. Put on one zero, their energies agreed within 0.13 meV per atom in nine of ten, but about one magnetic run in fifty ended in another state."}, "notes": ["A learned potential took the relaxation's first steps, and DFT finished it. No distortion of lower symmetry was looked for, except any that an order of spins or orbitals brings, so the crystal may be unstable against one.", "The hull is built from a list of measured and predicted phases of these elements, in the same method. Most of those were relaxed by a learned potential and then loosely by DFT, which in a few left the potential's cell as it was.", "Without spin–orbit coupling, which lowers free atoms of Tl, Pb, Bi and Po, the cohesive energy is too high.", "A label such as Te1 counts that element's sites, in the structure's order.", "The formation energy is relative to fcc Sr (ferromagnetic in r²SCAN+rVV10, unlike the real metal; the moments lower that metal by about 8 meV per Sr atom), rhombohedral Bi and trigonal Te.", "Our list of phases has no other structure of this formula, so none was compared.", "Without spin–orbit coupling, the gap in r²SCAN+rVV10 of a compound of Pb, Bi or Po can be far wider than the real one, as it is in PbTe and Bi₂Te₃.", "With spin–orbit coupling a gap in r²SCAN+rVV10 is usually too narrow, so it needn't be nearer the real one than the gap without."], "values": {"formation_energy_eV_per_atom": -0.736, "energy_above_hull_meV_per_atom": 39, "cohesive_energy_eV_per_atom": 3.17, "band_gap_eV": 0.91, "gap_is_direct": true, "least_direct_gap_eV": 0.91, "density_g_per_cm3": 6.74, "volume_Å3_per_atom": 35.77, "magnetic_order": "none", "formation_energy_with_spin_orbit_eV_per_atom": -0.674, "band_gap_with_spin_orbit_eV": 0.0, "states_at_fermi_level_with_spin_orbit_per_eV_per_atom": null, "dimensions_of_bonding": 2, "is_polar": false, "nearest_neighbours_Å": {"Bi–Te": 3.07, "Sr–Te": 3.29}, "neighbours": {"Sr": "6 Te at 3.29 Å [SrTe₆ octahedron, angles 86 to 94°]", "Bi": "6 Te (3 at 3.07 and 3 at 3.29 Å) [BiTe₆ octahedron, angles 86 to 94°]", "Te1": "3 Bi at 3.07 Å", "Te2": "3 Sr at 3.29 Å and 3 Bi at 3.29 Å"}, "lowest_mixture_of_other_formulas": [{"formula": "Bi2Te3", "space_group": "R-3m", "share_of_atoms": 0.714, "formation_energy_eV_per_atom": -0.268, "structure_is_from": "the Materials Project"}, {"formula": "SrTe", "space_group": "Fm-3m", "share_of_atoms": 0.286, "formation_energy_eV_per_atom": -2.04, "structure_is_from": "the Materials Project"}], "energy_above_that_mixture_meV_per_atom": 39}, "structure": {"cell": {"a": 4.482, "c": 43.178}, "sites": [["Sr", "3a", 0, 0, 0], ["Bi", "6c", 0, 0, 0.4273], ["Te", "6c", 0, 0, 0.1322], ["Te", "6c", 0, 0, 0.2864]], "relaxed_in": "r²SCAN+rVV10", "before_relaxation": {"source": "a calculated one, made by putting other elements into a structure from the Materials Project or the Crystallography Open Database and relaxing it with the learned potential PET-OMat", "space_group": "R-3m", "cell": {"a": 4.544, "c": 43.914}, "sites": [["Sr", "3a", 0, 0, 0], ["Bi", "6c", 0, 0, 0.4259], ["Te", "6c", 0, 0, 0.13], ["Te", "6c", 0, 0, 0.2867]]}}, "notes_on_the_results": {"notes": ["The values with spin–orbit coupling rest on a further run, with no atom moved. All the others leave it out. In our tests on four compounds of Pb, formation energies lay 0.12 eV per atom below measured enthalpies on average without the coupling, and 0.03 below with it. Its states at the Fermi level have no value with spin–orbit coupling, since the mesh of k-points doesn't resolve so few.", "Through its 6 Te, Sr shares edges with 6 Sr and 6 Bi, and corners with 6 Bi. Through its 6 Te, Bi shares edges with 3 Sr and 6 Bi, and corners with 3 Sr.", "The strongest bonds, judged by their lengths, form layers, and the shortest contact between those is Te–Te at 3.94 Å.", "No moments survive from a start with parallel spins.", "The band gap is direct, at Γ.", "With spin–orbit coupling it has no gap, as the valence and conduction bands touch."]}, "run_times": {"relaxation_and_ground_state": ["The learned potential PET-MAD, first guess at the structure, which DFT may not use (7 atoms): 14 s on 4 vCPUs (AMD EPYC).", "r²SCAN+rVV10 single point, 2 runs (7 atoms): 6 s (49 k-points, spin-polarised) and 10 s (64 k-points) on 4 vCPUs.", "r²SCAN+rVV10 relaxation (7 atoms, 100 k-points, 7 steps): 40 s on 4 vCPUs (Intel Xeon Platinum 8375C).", "r²SCAN+rVV10 relaxation (7 atoms, 169 k-points, 6 steps): 11 s on 16 vCPUs (AMD EPYC).", "r²SCAN+rVV10 single point with band energies, 2 runs (7 atoms, 98 k-points): 13 s (bands at 3 k-points) and 21 s (bands at 59 k-points) on 4 vCPUs (AMD EPYC).", "r²SCAN+rVV10+SOC single point with band energies (7 atoms, 64 k-points, bands at 6 k-points): 8 s on 16 vCPUs (AMD EPYC).", "r²SCAN+rVV10+SOC single point with density of states (7 atoms, 100 k-points, 800-point k-mesh for the density of states): 3.6 min on 4 vCPUs (AMD EPYC 9R45).", "Together these used 26 vCPU-minutes."]}}